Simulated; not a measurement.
{"formula": "ScCuIn2", "space_group": "Cmcm", "property": "orbital make-up of the electronic states", "method": {"name": "r²SCAN, with Löwdin's projections of the states", "program": "our DFT code", "known_error": "In our tests on 61 crystals, our DFT code and VASP agreed within 0.05 eV on a centre and 1 point on a share nine times in ten, but another choice of orbitals often changes a share by 10 to 60% of itself, and typically moves a centre by 0.1 eV, or by 0.3 for an early metal's d and 0.7 for a metal's p."}, "notes": ["Our DFT code projects the states on free atoms' orbitals, made orthogonal by Löwdin's method, and our own script averages over energy, so counts and shares are approximate.", "A shell's centre is the mean energy of the middle 80% of its filled states, over all its element's atoms, and its marks are the means around their 10% and 90% points. Its count includes its share of the bonds, so a formally empty shell has one too.", "Energies are from the Fermi level, and states are counted down to −12 eV, or −17 for Sc 3d, In 5s and In 5p. A shell may have gaps between its marks, so its centre is a mean and needn't be a level. Weight in a distant band can pull a mark far out, and the centre too.", "Densities of states are of both spins, and are converged to about 5%, except beside narrow peaks and in dips. Those at the Fermi level are averaged over about 0.1 eV, so beside a steep edge they take in its tail.", "The rest of the states lies in shells that aren't named, such as most elements' outer s, or in no orbital, as between the atoms. Most metals' empty p shells aren't projected on, so their neighbours' counts and shares take in part of that weight.", "The d shell of Sc is wide enough to take in part of the neighbours' states, so its weight in the filled states and at the Fermi level can be too high.", "These states are calculated without spin–orbit coupling, which would split In 5p."], "caution": "The crystal's structure or ground state is in some doubt; see the notes after the results.", "structure": {"cell": {"a": 4.257, "b": 10.368, "c": 7.146}, "sites": [["Sc", "4c", 0, 0.0729, 0.25], ["Cu", "4c", 0, 0.7912, 0.25], ["In", "8f", 0, 0.364, 0.0456]], "relaxed_in": "r²SCAN", "starting_structure": "a calculated one from the Alexandria database"}, "values": {"filled_shells": {"Sc 3d": {"electrons_per_atom": 1.8, "centre_eV": -1.74, "lower_mark_eV": -5.4, "upper_mark_eV": -0.2}, "Cu 3d": {"electrons_per_atom": 9.7, "centre_eV": -3.65, "lower_mark_eV": -4.2, "upper_mark_eV": -3.0}, "In 5s": {"electrons_per_atom": 1.1, "centre_eV": -6.29, "lower_mark_eV": -9.0, "upper_mark_eV": -2.1}, "In 5p": {"electrons_per_atom": 2.5, "centre_eV": -3.3, "lower_mark_eV": -7.3, "upper_mark_eV": -0.9}}, "states_at_the_fermi_level_per_eV_per_atom": 0.44, "mean_states_per_eV_per_atom_in_ranges_from_the_fermi_level": {"−1.5 to 0 eV": 0.43, "−0.3 to 0 eV": 0.45, "0 to 0.3 eV": 0.48, "0 to 1.5 eV": 0.67}, "shares_at_the_fermi_level_percent": {"Sc 3d": 55, "In 5p": 26, "In 5s": 7, "Cu 3d": 6, "the rest": 6}, "states_at_the_fermi_level_per_eV_per_atom_of_its_element": {"Sc 3d": 0.98, "Cu 3d": 0.1, "In 5s": 0.065, "In 5p": 0.23}}, "ground_state": {"method": "r²SCAN", "program": "our DFT code", "energy_above_hull_meV_per_atom": 58, "magnetic_order": "none"}, "notes_on_the_results": {"notes": ["Within 1.5 eV of the Fermi level the density of states, per eV and atom and averaged over about 0.1 eV, is highest (1.04) at +1.15 eV. It stays above half of that from +0.23 to +1.33 eV. Within 1.5 eV of the Fermi level it is lowest (0.12) at the upper end of that range.", "The remaining notes are on the crystal's structure and ground state.", "Another structure of this formula, one from Alexandria in space group I4/mmm, lies 47 meV per atom below the crystal."]}, "run_times": {"this_property": ["Our DFT code, r²SCAN single point with density of states (8 atoms, 405 k-points, 2,601-point k-mesh for the density of states): 38 s on 16 vCPUs (Intel Xeon)."]}}